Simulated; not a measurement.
{"material": "amorphous Nb₀.₇Zr₀.₃O₂.₃₅ on GaN", "family": "amorphous insulators on GaN and silicon carbide", "design": {"channel": "GaN", "host": "Nb", "guest": "Zr", "share": 0.3, "nitrogen": 0}, "what": "one cell of amorphous Nb₀.₇Zr₀.₃O₂.₃₅", "formula": "Nb20Zr9O68", "method": "Quenched from the melt with the learned potential PET-MAD, which also gave the vibrations, and relaxed with its cell in r²SCAN (our DFT code). The gap with vibrations is from one snapshot, so its difference from the gap at rest is noisy. A gap is at Γ. It passes over one filled level for every 20 anions, and up to as many empty ones that are spread over fewer than ten atoms. Our DFT code is version 0.2.0, and VASP is version 6.6.1, in our patched build r10. PET-MAD gives forces in two ways, as the gradient of its energy and by a quicker direct prediction, which needn't agree with it. This cell was quenched with the gradient, and the glasses in the method's own check against measurements with the direct forces. The optical permittivity is from r²SCAN in VASP.", "check_against_measurements": {"summary": "Barriers for holes were compared with 18 photoemission values from three groups, mostly of simple oxides on GaN. A change of insulator within one group's values was 0.63 eV off, against 1.03 eV for predicting no change, but among the metal oxides alone it was hardly better than predicting no change. Barriers for electrons failed the same check (1.6 eV off, no better than no change), and oxynitrides, the interface's own dipole and the other properties are unchecked.", "properties": {"barrier for holes": {"bar": "missed, with an error in a change of 0.63 eV, where 0.5 was allowed and predicting no change gives 1.03", "least_change_taken_as_resolved": "0.65 eV"}}, "failed": {"barrier for electrons": "an error in a change of 1.63 eV, against a bar of 0.50 and 1.60 for predicting no change"}}, "known_limit": "Against 12 measured cases on GaN and SiC, ten of this method's conduction edges were within about 0.8 eV, as often high as low. MgO's was about 3 eV too low, and that of an oxide of Al and Ti 1.5 eV too high. So a change in the barrier for electrons between insulators was no better than predicting none.", "caveats": ["By our own rule, a cell is partly crystallised if its cations' strongest Bragg peak is over half a perfect crystal's. Glassy ones have 0.15 to 0.4 of it, and some lie between.", "The hybrid's gaps of these glasses can miss those of real films by about 2 eV either way. Silica's is 9.9 eV against a measured 8.9 (Afanas'ev and Stesmans, 2000), and MgO's barriers on GaN are 2.3 eV for holes and 0.1 for electrons, against a measured 1.2 and 2.8 (Supardan and colleagues, 2019)."], "quench_ps": 14.1, "partly_crystallised": false, "density_g_cm3": 4.346, "optical_permittivity_zz": 4.253, "gap_ev": {"r2scan": 3.727, "hse06": 4.776, "dielectric_dependent_pbe0": 5.408, "dielectric_dependent_pbe0_with_vibrations": 5.061}, "cations": {"Nb": {"anions_around": 5.55, "median_bond_angstrom": 1.949}, "Zr": {"anions_around": 6.444, "median_bond_angstrom": 2.14}}, "largest_force_left_ev_angstrom": 0.053, "structure_from_learned_potential": {"lattice_angstrom": [[11.417, 0.0, 0.0], [0.0, 11.417, 0.0], [0.0, 0.0, 11.417]], "sites_fractional": [["O", 0.6126, 0.0095, 0.0686], ["Zr", 0.0934, 0.9386, 0.7459], ["O", 0.0269, 0.9733, 0.2116], ["O", 0.0802, 0.9467, 0.9366], ["Nb", 0.4897, 0.7761, 0.0924], ["O", 0.8172, 0.2037, 0.5571], ["O", 0.196, 0.0345, 0.3667], ["Zr", 0.9532, 0.1391, 0.2098], ["O", 0.1845, 0.1946, 0.5641], ["O", 0.2174, 0.3277, 0.2347], ["Nb", 0.2265, 0.2665, 0.0652], ["O", 0.6341, 0.2443, 0.6831], ["O", 0.639, 0.2241, 0.4178], ["O", 0.1115, 0.9561, 0.5604], ["O", 0.0625, 0.5455, 0.3018], ["Nb", 0.6186, 0.6899, 0.8079], ["Nb", 0.8197, 0.1384, 0.7215], ["Nb", 0.9573, 0.679, 0.2768], ["O", 0.5852, 0.2303, 0.0454], ["Nb", 0.7564, 0.1153, 0.4148], ["O", 0.3828, 0.1623, 0.4255], ["O", 0.9406, 0.073, 0.3941], ["O", 0.322, 0.6393, 0.4255], ["Nb", 0.3569, 0.921, 0.8265], ["O", 0.9918, 0.7564, 0.1419], ["O", 0.6454, 0.4614, 0.1282], ["O", 0.852, 0.5394, 0.1875], ["O", 0.5272, 0.6025, 0.3747], ["O", 0.4794, 0.0817, 0.8505], ["O", 0.977, 0.5338, 0.7643], ["O", 0.7678, 0.6168, 0.8443], ["O", 0.0366, 0.792, 0.374], ["Nb", 0.1272, 0.5026, 0.8706], ["O", 0.1549, 0.3981, 0.9955], ["O", 0.3927, 0.9249, 0.9977], ["O", 0.7294, 0.4592, 0.3977], ["O", 0.5576, 0.8003, 0.4843], ["O", 0.3911, 0.6646, 0.0759], ["O", 0.7136, 0.0212, 0.6937], ["O", 0.2655, 0.026, 0.7251], ["Nb", 0.0619, 0.9582, 0.3985], ["Nb", 0.4234, 0.7734, 0.3996], ["Nb", 0.3645, 0.2672, 0.3103], ["O", 0.9912, 0.8037, 0.7228], ["O", 0.3124, 0.4923, 0.6039], ["O", 0.467, 0.8555, 0.7323], ["O", 0.8395, 0.2672, 0.1071], ["O", 0.4699, 0.3887, 0.325], ["Nb", 0.9765, 0.9078, 0.0497], ["Zr", 0.9326, 0.7004, 0.8422], ["O", 0.2971, 0.1686, 0.9596], ["O", 0.5244, 0.5391, 0.9052], ["O", 0.0931, 0.1846, 0.1015], ["O", 0.5699, 0.7765, 0.9353], ["O", 0.6915, 0.9826, 0.4653], ["O", 0.4313, 0.8368, 0.2498], ["O", 0.7558, 0.4594, 0.6616], ["Zr", 0.5966, 0.9143, 0.6127], ["Nb", 0.1018, 0.397, 0.3523], ["O", 0.5232, 0.4354, 0.5621], ["O", 0.4909, 0.3301, 0.8478], ["O", 0.0727, 0.4063, 0.5119], ["Nb", 0.8144, 0.4246, 0.0718], ["O", 0.9293, 0.4653, 0.966], ["O", 0.7511, 0.135, 0.8904], ["O", 0.6895, 0.7922, 0.7047], ["O", 0.2319, 0.826, 0.8131], ["Nb", 0.8351, 0.4412, 0.7999], ["O", 0.958, 0.0597, 0.7374], ["O", 0.471, 0.0623, 0.612], ["O", 0.3671, 0.2892, 0.6735], ["O", 0.2749, 0.3798, 0.4249], ["O", 0.8729, 0.8208, 0.9601], ["O", 0.6177, 0.7067, 0.1663], ["Zr", 0.4521, 0.0944, 0.0295], ["O", 0.3677, 0.1708, 0.1724], ["Nb", 0.205, 0.3483, 0.6082], ["O", 0.2802, 0.5324, 0.8319], ["Zr", 0.2888, 0.0482, 0.536], ["O", 0.1347, 0.37, 0.7495], ["O", 0.7731, 0.1119, 0.2461], ["O", 0.3912, 0.3788, 0.0644], ["O", 0.8089, 0.7001, 0.3334], ["Zr", 0.6825, 0.5793, 0.2756], ["Nb", 0.4142, 0.4995, 0.4512], ["Zr", 0.686, 0.3621, 0.5283], ["Nb", 0.4902, 0.1905, 0.7239], ["O", 0.8848, 0.2911, 0.7776], ["Nb", 0.5339, 0.4054, 0.0002], ["O", 0.3379, 0.8839, 0.4828], ["O", 0.8812, 0.0452, 0.0601], ["O", 0.515, 0.6195, 0.7014], ["O", 0.0811, 0.6503, 0.9238], ["Nb", 0.7226, 0.1263, 0.0461], ["O", 0.7206, 0.4002, 0.9271], ["Zr", 0.4287, 0.4747, 0.7479], ["O", 0.9908, 0.2942, 0.303]]}, "structure_after_r2scan": {"lattice_angstrom": [[10.936, 0.25, -0.068], [0.25, 11.525, 0.175], [-0.068, 0.175, 11.429]], "sites_fractional": [["O", 0.6262, 0.0081, 0.0685], ["Zr", 0.1046, 0.932, 0.7476], ["O", 0.0403, 0.9618, 0.2102], ["O", 0.0966, 0.9403, 0.9367], ["Nb", 0.4587, 0.7704, 0.1052], ["O", 0.813, 0.2064, 0.5399], ["O", 0.2134, 0.0122, 0.3697], ["Zr", 0.9659, 0.1313, 0.207], ["O", 0.1839, 0.1895, 0.5783], ["O", 0.2224, 0.3243, 0.2419], ["Nb", 0.2309, 0.2841, 0.0686], ["O", 0.6383, 0.2408, 0.6887], ["O", 0.6194, 0.2343, 0.4068], ["O", 0.1274, 0.9444, 0.5605], ["O", 0.0676, 0.5397, 0.303], ["Nb", 0.5909, 0.6969, 0.8072], ["Nb", 0.8225, 0.1385, 0.7198], ["Nb", 0.9591, 0.6748, 0.2735], ["O", 0.5874, 0.2291, 0.0406], ["Nb", 0.7453, 0.1214, 0.4038], ["O", 0.3781, 0.1666, 0.4326], ["O", 0.9428, 0.0591, 0.3914], ["O", 0.3348, 0.6657, 0.4534], ["Nb", 0.378, 0.9054, 0.8442], ["O", 0.9952, 0.75, 0.1375], ["O", 0.6512, 0.4441, 0.1273], ["O", 0.8608, 0.5297, 0.174], ["O", 0.5331, 0.6054, 0.3777], ["O", 0.4835, 0.0709, 0.8596], ["O", 0.9512, 0.5543, 0.7501], ["O", 0.7408, 0.6138, 0.8579], ["O", 0.0323, 0.7818, 0.3739], ["Nb", 0.1034, 0.5168, 0.8681], ["O", 0.1552, 0.4164, 0.0012], ["O", 0.3806, 0.9331, 0.02], ["O", 0.741, 0.4462, 0.393], ["O", 0.611, 0.7779, 0.4958], ["O", 0.3388, 0.6805, 0.1105], ["O", 0.7358, 0.0157, 0.6682], ["O", 0.2796, 0.0093, 0.7308], ["Nb", 0.0706, 0.9432, 0.398], ["Nb", 0.4634, 0.7705, 0.414], ["Nb", 0.3816, 0.2724, 0.3159], ["O", 0.9899, 0.8139, 0.71], ["O", 0.2913, 0.4945, 0.6031], ["O", 0.489, 0.8504, 0.7299], ["O", 0.8524, 0.2617, 0.0956], ["O", 0.4639, 0.4113, 0.3264], ["Nb", 0.9871, 0.9002, 0.0448], ["Zr", 0.8886, 0.7249, 0.8142], ["O", 0.3091, 0.1911, 0.9623], ["O", 0.5089, 0.5473, 0.9064], ["O", 0.1028, 0.19, 0.1048], ["O", 0.5074, 0.7787, 0.9302], ["O", 0.6678, 0.9935, 0.4438], ["O", 0.4552, 0.8386, 0.2638], ["O", 0.7291, 0.4748, 0.6547], ["Zr", 0.6043, 0.9133, 0.6024], ["Nb", 0.0959, 0.3874, 0.3549], ["O", 0.5135, 0.435, 0.5626], ["O", 0.4892, 0.3369, 0.8515], ["O", 0.0546, 0.3972, 0.5115], ["Nb", 0.8238, 0.4186, 0.0626], ["O", 0.9358, 0.451, 0.9455], ["O", 0.7569, 0.1299, 0.8795], ["O", 0.7112, 0.7886, 0.7263], ["O", 0.2524, 0.814, 0.8254], ["Nb", 0.8217, 0.448, 0.7876], ["O", 0.9747, 0.0676, 0.7397], ["O", 0.4792, 0.0746, 0.6229], ["O", 0.3629, 0.2948, 0.6832], ["O", 0.2724, 0.3783, 0.4324], ["O", 0.8695, 0.8361, 0.9501], ["O", 0.5966, 0.6767, 0.1444], ["Zr", 0.4522, 0.0928, 0.04], ["O", 0.3853, 0.173, 0.1838], ["Nb", 0.1918, 0.3444, 0.6154], ["O", 0.2646, 0.5402, 0.8271], ["Zr", 0.2963, 0.0433, 0.5411], ["O", 0.1194, 0.3774, 0.7532], ["O", 0.7718, 0.1208, 0.2376], ["O", 0.3928, 0.3855, 0.0776], ["O", 0.799, 0.6895, 0.3163], ["Zr", 0.6802, 0.5634, 0.2677], ["Nb", 0.4005, 0.5071, 0.4573], ["Zr", 0.6895, 0.3579, 0.5271], ["Nb", 0.4906, 0.1892, 0.7363], ["O", 0.8746, 0.3004, 0.75], ["Nb", 0.5329, 0.4093, 0.9981], ["O", 0.4092, 0.8981, 0.5064], ["O", 0.895, 0.0446, 0.0583], ["O", 0.5044, 0.6227, 0.6945], ["O", 0.0491, 0.661, 0.9112], ["Nb", 0.7298, 0.1256, 0.0409], ["O", 0.7176, 0.3978, 0.9222], ["Zr", 0.4156, 0.4786, 0.7465], ["O", 0.9889, 0.2836, 0.3032]]}, "run_times": ["r²SCAN and HSE06 on the channel's crystal in our DFT code (4 atoms): 11 s on 16 vCPUs (Intel Xeon).", "melt and quench of the insulator on the channel with PET-MAD, 10 runs (281 atoms): 799 to 6,387 s each on 16 vCPUs (AMD EPYC, Intel Xeon).", "r²SCAN relaxation of the stack in our DFT code, 10 runs (371 atoms): 450 to 1,411 s each on 16 vCPUs (AMD EPYC, Intel Xeon).", "melt, quench and vibrations of the glass with PET-MAD, on its energy's gradient, 6 runs (97 atoms): 2,373 to 2,907 s each on 4 vCPUs (AMD EPYC, Intel Xeon).", "r²SCAN relaxation of the glass in our DFT code, 6 runs (97 atoms): 133 to 528 s each on 16 vCPUs (AMD EPYC, Intel Xeon).", "levels of the glass in our DFT code, once with HSE06 and twice with dielectric-dependent PBE0, 6 runs (97 atoms): 214 to 276 s each on 16 vCPUs (AMD EPYC)."]}